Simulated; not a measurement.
{"formula": "GeV(BO3)2", "space_group": "R-3", "property": "magnetic ordering temperature, exchange couplings and magnons", "method": {"name": "r²SCAN+U (U = 1 eV on V) fit to collinear orders' energies, with a classical Monte Carlo", "program": "The DFT code and UppASD 6.0.2", "known_error": "On oxides and fluorides with a U it was mostly too low, and came within a quarter of the measured ordering temperature for 7 of 9 in our first test but only 1 of 11 in a second, where it gave 0.1 to 2 times the measured one, and it was far too high for a ferromagnetic iodide."}, "notes": ["These values belong to the calculated collinear order, which may well not be the real one, and another order would have others.", "The couplings are from the energies of collinear orders, with the relaxed crystal held. 20 runs were made, in cells of up to 40 atoms. The k-meshes have 24 to 60 points.", "The model leaves out anisotropy, which can hold a collinear order against a small gain.", "The Curie–Weiss temperature is much rougher than an ordering temperature, and can have the wrong sign where couplings compete.", "A coupling's neighbours are the number of such pairs that an atom of its first site has, on average.", "With the same couplings, quantum spins S would have mean-field and Curie–Weiss temperatures (S + 1)/S times as large as these classical ones.", "With a U the couplings and magnons may still be too strong. Classical spins order too low, which can hide that in the temperature.", "The remaining notes are on the crystal's structure and ground state.", "In our tests on oxides, the gap in r²SCAN with a U missed measured ones by 0.5 eV on average, and was about as often too wide as too narrow.", "r²SCAN+U can choose the wrong magnetic order, or give one to a crystal that really has none."], "caution": "Some of these results are doubtful; see the notes after them.", "values": {"neel_temperature_K": null, "mean_field_temperature_K": null, "curie_weiss_temperature_K": -21, "model_keeps_the_order": false, "magnon_bandwidth_meV": null, "mean_spins_with_what_they_induce_μB": {"V": 3.0}, "chief_couplings": [{"pair": "V–V", "distance_Å": 4.61, "neighbours": 6, "spins": "67% opposed", "J_meV": -0.8}, {"pair": "V–V", "distance_Å": 5.55, "neighbours": 6, "spins": "67% opposed", "J_meV": -0.07}, {"pair": "V–V", "distance_Å": 7.99, "neighbours": 6, "spins": "67% opposed", "J_meV": -0.01}, {"pair": "V–V", "distance_Å": 8.56, "neighbours": 6, "spins": "67% opposed", "J_meV": 0.0}, {"pair": "V–V", "distance_Å": 9.22, "neighbours": 6, "spins": "parallel", "J_meV": 0.0}]}, "structure": {"cell": {"a": 4.612, "c": 14.613}, "sites": [["Ge", "3a", 0, 0, 0], ["V", "3b", 0, 0, 0.5], ["B", "6c", 0, 0, 0.2596], ["O", "18f", 0.0223, 0.383, 0.4092]], "relaxed_in": "r²SCAN+U (U = 1 eV on V)", "starting_structure": "a calculated one from the Open Quantum Materials Database"}, "ground_state": {"method": "r²SCAN+U", "program": "dft", "energy_above_hull_meV_per_atom": 38, "magnetic_order": "antiferromagnetic"}, "notes_on_the_results": {"notes": ["They are fitted to E = −Σ J e·e over pairs of unit vectors, so a positive J favours parallel spins. There are 7 couplings, out to 9.2 Å, which take in those of longer bonds. Of the couplings, 2 are too small to tell from none, and taken as none. The fit misses the energies by 0.00 meV per spin, where those energies span 3.6 meV per spin.", "All of one atom's couplings add up to: V +1.77 meV. In such a sum each counts as positive where it favours this order. In the model, parallel spins lie 3.6 meV per spin above this order, with the structure held.", "Cooled in UppASD, the model ends in a spiral or canted state, 0.29 meV per spin below this order. That gain is 24.9% of the cooled state's energy. In that state the V–V pairs at 4.61 Å that are parallel in this order have a mean cosine of −0.38, and the V–V pairs at 4.61 Å that are opposed in this order have a mean cosine of −0.56.", "In a classical Monte Carlo (UppASD) the cooled state orders at 2.8 K, against 9.1 K in mean field. Since that state isn't the collinear order that was calculated, neither of its temperatures is given as a value. In one direction the order has next to no stiffness, so the Monte Carlo's figure depends much on the shape of the sample that was simulated, and isn't given as a value."]}, "run_times": {"this_property": ["r²SCAN+U single point, 18 runs (spin-polarised): from 8 s (20 atoms, 60 k-points) to 17 s (40 atoms, 36 k-points) on 16 vCPUs (AMD EPYC), summing to 3.9 min.", "r²SCAN+U single point, 2 runs (20 atoms, 50 k-points, spin-polarised): 9 to 12 s each on 4 vCPUs (AMD EPYC).", "UppASD, classical Heisenberg Monte Carlo temperature scan with the model's ground state (2 spins and 30 couplings per cell, supercells of some thousands of spins): 81 s on 16 vCPUs (AMD EPYC).", "Together these used 86 vCPU-minutes."]}}